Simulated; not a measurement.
{"formula": "Bi3Te2Se", "space_group": "P-3m1", "property": "orbital make-up of the electronic states", "method": {"name": "r²SCAN+rVV10, with Löwdin's projections of the states", "program": "our DFT code", "known_error": "In our tests on 61 crystals, our DFT code and VASP agreed within 0.05 eV on a centre and 1 point on a share nine times in ten, but another choice of orbitals often changes a share by 10 to 60% of itself, and typically moves a centre by 0.1 eV, or by 0.3 for an early metal's d and 0.7 for a metal's p."}, "notes": ["Our DFT code projects the states on free atoms' orbitals, made orthogonal by Löwdin's method, and our own script averages over energy, so counts and shares are approximate.", "A shell's centre is the mean energy of the middle 80% of its filled states, over all its element's atoms, and its marks are the means around their 10% and 90% points. Its count includes its share of the bonds, so a formally empty shell has one too.", "Energies are from the Fermi level, and states are counted down to −17 eV. A shell may have gaps between its marks, so its centre is a mean and needn't be a level. Weight in a distant band can pull a mark far out, and the centre too.", "Densities of states are of both spins, and are converged to about 5%, except beside narrow peaks and in dips. Those at the Fermi level are averaged over about 0.1 eV, so beside a steep edge they take in its tail.", "The rest of the states lies in shells that aren't named, such as most elements' outer s, or in no orbital, as between the atoms.", "These states are calculated without spin–orbit coupling, which would split Bi 6p, Se 4p and Te 5p."], "caution": "The crystal's structure or ground state is in some doubt; see the notes after the results.", "structure": {"cell": {"a": 4.358, "c": 24.228}, "sites": [["Bi", "2c", 0, 0, 0.1334], ["Bi", "2d", "1/3", "2/3", 0.3028], ["Bi", "2d", "1/3", "2/3", 0.5347], ["Te", "2d", "1/3", "2/3", 0.062], ["Te", "2d", "1/3", "2/3", 0.7814], ["Se", "2c", 0, 0, 0.3627]], "relaxed_in": "r²SCAN+rVV10", "starting_structure": "a calculated one from the Open Quantum Materials Database"}, "values": {"filled_shells": {"Bi 6s": {"electrons_per_atom": 1.9, "centre_eV": -11.09, "lower_mark_eV": -13.5, "upper_mark_eV": -5.6}, "Bi 6p": {"electrons_per_atom": 2.7, "centre_eV": null, "lower_mark_eV": null, "upper_mark_eV": -1.0}, "Te 5s": {"electrons_per_atom": 1.9, "centre_eV": -11.43, "lower_mark_eV": -13.1, "upper_mark_eV": -8.2}, "Te 5p": {"electrons_per_atom": 4.4, "centre_eV": -2.95, "lower_mark_eV": -5.7, "upper_mark_eV": -1.4}, "Se 4p": {"electrons_per_atom": 4.5, "centre_eV": -3.29, "lower_mark_eV": -5.7, "upper_mark_eV": -1.5}}, "states_at_the_fermi_level_per_eV_per_atom": 0.019, "mean_states_per_eV_per_atom_in_ranges_from_the_fermi_level": {"−1.5 to 0 eV": 0.35, "−0.3 to 0 eV": 0.08, "0 to 0.3 eV": 0.031, "0 to 1.5 eV": 0.53}, "shares_at_the_fermi_level_percent": {"Bi 6p": 67, "Te 5p": 14, "Te 5s": 5, "Se 4p": 4, "Bi 6s": 4, "the rest": 7}, "states_at_the_fermi_level_per_eV_per_atom_of_its_element": {"Bi 6s": 0.001, "Bi 6p": 0.025, "Te 5s": 0.003, "Te 5p": 0.008, "Se 4p": 0.004}}, "ground_state": {"method": "r²SCAN+rVV10", "program": "our DFT code", "energy_above_hull_meV_per_atom": 26, "magnetic_order": "none"}, "notes_on_the_results": {"notes": ["Part of Bi 6p lies far down, among the s bands, which pull its lower mark down to −9.0 eV, and can pull its centre too, which comes out at −3.51 eV, so neither is given as a value.", "Within 1.5 eV of the Fermi level the density of states, per eV and atom and averaged over about 0.1 eV, is highest (1.01) at +1.10 eV. Within 1.5 eV of the Fermi level it is lowest (0.014) at +0.05 eV.", "The remaining notes are on the crystal's structure and ground state.", "Another structure of this formula, one from OQMD in space group P-3m1 too but with its atoms arranged differently, lies 25 meV per atom below the crystal.", "The ground state's bands, in r²SCAN+rVV10, touch or overlap only slightly, and that functional can close a real gap.", "Spin–orbit coupling takes the ground state's density of states at the Fermi level from 0.02 to 0.04 per eV per atom."]}, "run_times": {"this_property": ["Our DFT code, r²SCAN+rVV10 single point with density of states (12 atoms, 192 k-points, 867-point k-mesh for the density of states): 30 s on 16 vCPUs (AMD EPYC)."]}}